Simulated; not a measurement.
{"formula": "Rb2NpPu2S6", "space_group": "C2/m", "property": "refractive index and optical absorption", "method": {"name": "r²SCAN+rVV10 by independent particles, moved to HSE06's gap, without excitons, local fields, phonons or spin–orbit coupling", "program": "dft", "known_error": "We have no test on magnets, and in our tests on 54 other crystals with direct gaps over 1.2 eV, it missed the refractive index measured below the gap by 3% on average."}, "notes": ["Spin–orbit coupling, which is left out, splits a partly filled f shell, and may change the gap and this spectrum markedly.", "The onsets share the error of HSE06's gap. We have no test on such magnets, and in our tests on four magnetic dioxides of actinides HSE06 missed the measured gap by 0.3 eV on average.", "The remaining notes are on the crystal's structure and ground state.", "A partly filled 5f shell has several states in r²SCAN, and a calculation can end in one that is up to 0.1 eV per atom above the lowest, with another gap and another ranking of the magnetic orders.", "The ground state's moments on neptunium and plutonium are the spins alone, without the orbital moments that spin–orbit coupling brings. The real moments on neptunium and plutonium, and their order, may be quite different, or they may vanish.", "r²SCAN puts the filled 5f levels of neptunium and plutonium too high and the empty ones too low, so the real gap may be much wider than r²SCAN's.", "r²SCAN+rVV10 can choose the wrong magnetic order, or give one to a crystal that really has none."], "caution": "Some of these results are doubtful; see the notes after them.", "structure": {"cell": {"a": 7.067, "b": 12.298, "c": 8.045, "beta": 107.27}, "sites": [["Rb", "4g", 0, 0.1691, 0], ["Np", "2c", 0, 0, 0.5], ["Pu", "4h", 0, 0.3344, 0.5], ["S", "4i", 0.2601, 0, 0.3105], ["S", "8j", 0.2248, 0.1634, 0.6878]], "relaxed_in": "r²SCAN+rVV10", "starting_structure": "a calculated one from the Alexandria database"}, "values": {"refractive_index_at_long_wavelengths": 2.3, "electronic_permittivity": 5.29, "refractive_index_at_589_nm": 2.93, "refractive_index_at_589_nm_by_polarisation": {"nearly perpendicular to the ab plane": 2.09, "along b": 3.24, "at 3° from a": 3.29}, "birefringence_at_long_wavelengths": 0.44, "birefringence_at_589_nm": 1.205, "abbe_number": null, "onset_of_direct_absorption_at_1_per_μm_eV": 1.96, "onset_above_band_gap_eV": 0.05, "onset_of_direct_absorption_at_10_per_μm_eV": 2.17, "direct_absorption_at_589_nm_per_μm": 5.0, "efficiency_of_an_ideal_solar_cell_0.5_μm_thick_by_direct_absorption_percent": 22.7}, "ground_state": {"method": "r²SCAN+rVV10", "program": "dft", "energy_above_hull_meV_per_atom": 6, "magnetic_order": "antiferromagnetic"}, "notes_on_the_results": {"notes": ["Every transition is moved up by 1.37 eV, which makes the least direct gap 1.96 eV, as in HSE06. The band gap in HSE06 is 1.91 eV, and without phonons nothing is absorbed between the two.", "The transition across r²SCAN+rVV10's least direct gap is forbidden or nearly so: its Kane energy 2|p|²/m is under 0.01 eV. The first transition at that point whose mean Kane energy is 1 eV or more lies 2.87 eV higher.", "Some polarisation reaches 1 per μm at 1.96 eV, and at 2.49 eV all of them do, a spread of 0.53 eV. The first polarisation lies at 4° from a and the last perpendicular to the ab plane, 84° apart.", "Up to 9 eV, the mean ε₂, smoothed by 0.1 eV, has peaks of 4.7 at 2.3 eV and 4.8 at 5.7 eV.", "Light of 589 nm lies above the direct gap, so the index there is the real part of a complex one, which we haven't tested and which can change fast with the wavelength. The mean index doesn't rise from 656 nm to 486, where it is 2.76 and 2.13, so it has no Abbe number.", "Sunlight (AM1.5G) offers 16.7 mA/cm² above the band gap of 1.91 eV, of which a film 500 nm thick on a mirror, with no reflection at its front, absorbs 15.3 by direct transitions. With only the radiative loss of a perfect absorber with that gap, a film's efficiency would be 22.7%. That is as uncertain as the absorption near the edge.", "The shift exceeds the gap that it corrects, so the strength of the absorption near the edge is uncertain. Where that absorption is strong, the index is uncertain too, even at long wavelengths. In a magnet one shift for all transitions is crude, and those within an ion's own shell, which colour many such crystals, are missing. With Np and Pu, spin–orbit coupling could lower the edge by anything from almost nothing to about 1.2 eV, and no value from this spectrum is corrected for that. If p, d or f levels of Np and Pu form a band edge, spin–orbit coupling mixes them, which can brighten a weak or forbidden transition, though not one that parity forbids, and can shrink the spread between polarisations. r²SCAN+rVV10 misplaces the f levels of Np and Pu, so the transitions from or to them are unreliable."]}, "run_times": {"this_property": ["HSE06 single point with band energies, 2 runs (22 atoms, 12 k-points, bands at 4 k-points, spin-polarised): 21 to 28 min each on 32 vCPUs.", "PBEsol+U single point, 2 runs (22 atoms, 4 k-points, spin-polarised): 42 s to 3.3 min each on 4 vCPUs (Intel Xeon).", "PBEsol+U search for the lowest filling of the orbitals (22 atoms, 4 k-points, spin-polarised, light settings): 7.1 min on 4 vCPUs (Intel Xeon).", "r²SCAN+rVV10 single point with independent-particle optics, 2 runs (22 atoms, 75 k-points, spin-polarised): 14 min (1 k-point for the optics, 107 empty bands) and 94 min (189 empty bands, k·p interpolation between the k-points) on 16 vCPUs (Intel Xeon).", "Together these used 56 vCPU-hours."]}}